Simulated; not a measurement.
{"film": "amorphous Ga–Zn oxide (Ga:Zn = 5:1)", "defect": "an added H₂ molecule", "series": "H₂ molecules in amorphous Ga–Zn oxide (Ga:Zn = 5:1), from site to site", "method": "Plane-wave PAW DFT in our DFT code, at the one k-point (¼, ¼, ¼) and at the film's own fixed lattice. r²SCAN found the structures, with the middle of a smooth cutoff at 330 eV in the searches and then at 540 eV. HSE06, DD-PBE0 and HISS are single points at those structures, at 510 eV. DD-PBE0 has 1/ε∞ = 0.309 of exact exchange, by the film's calculated ε∞, and HISS is a double range-separated hybrid. An even number of electrons was relaxed without spin, and then tested for a lower magnetic state in r²SCAN, but in the hybrids only at saddles with a narrow gap. \"HSE06, relaxed\" is no single point, but has each structure converged again in HSE06. At each charge DFT relaxed starting structures about the site, and for a full shell that stayed there a learned potential proposed more. The lowest form at the site was taken, which needn't be the lowest in the cell. Where hops were searched, it then settled, step by step, into any lower minimum that it reaches with its electrons kept, either over less than 0.2 eV or, if that minimum is no hop away, by a way no higher than its lowest hop. Values are for the settled form unless they say otherwise. Only intact H₂ was searched, and a split pair may lie lower. Its turning is treated as a harmonic vibration, which is crude in a wide void. A formation energy has the Fermi level at the conduction edge, counts O from ½O₂ and H from ½H₂ at rest, and has Kumagai and Oba's correction for a charge's images. A level (q/q′) is the Fermi level at which those charges tie. Levels are counted from the same method's conduction edge in the perfect cell, with its atoms at rest, so a negative one is in the gap and a positive one in the band. That edge is at Γ, from a 2×2×2 mesh. Electrons that spread over more than a quarter of the atoms are the band's, and give no value. Atoms' shares and charges, lengths and harmonic wavenumbers are r²SCAN's. A free energy adds the ideal gas and three modes for each atom that comes or goes, and no other change in the film's vibrations or edges. To see whether the glass itself had relaxed, each full shell's form was undone, with any missing O put back in the best of up to 25 holes. A form one hop away wasn't, and may include such a gain. It's the end of one of the lowest few hops, and others may end lower. In, Ga and Zn count as bonded to O within 2.65, 2.35 and 2.5 Å, and to H within 2.45, 2.2 and 2.25. A bond to O is broken or made if it passes that by 0.15 Å on both sides. Coordinates are in Å from the O, the vacant site, the H or the middle of two H.", "film's_making": "The film is modelled by 8 cubic, periodic and stoichiometric cells of 174 atoms, with no surface and no hydrogen of their own. A learned potential cooled each from a melt, at 10 K/ps from 1,900 to 700 K, at no pressure. r²SCAN relaxed the cells to zero pressure, though a cube keeps a shear stress of about 1 GPa, and aged them: it put a vacancy (neutral, and +2) or a proton at each O, or a hydride beside each metal atom, relaxed, undid that and relaxed again, and kept any form that was over 0.04 eV lower with no O–O or metal–metal bond. A wider search can still find lower ones. A sputtered or ALD film isn't made so, and its structure may differ.", "known_errors": "At 34 sites r²SCAN's search was repeated with twice the effort and another seed. Of their 60 forms, 49 kept their energy within 0.05 eV. Seven came out lower, by up to 0.4 eV (about 30% of r²SCAN's gap), and four higher, by up to 0.75. Forms in five compositions were relaxed again in cells eight times as large, in r²SCAN at the lower cutoff and with no new search. Some bare vacancies then gave their electrons to the band, and fell by 0.4 to 1.5 eV (30% of r²SCAN's gap or more), so the small cell can hold forms that a film wouldn't. They were all three neutral ones whose filled level lay within 0.3 eV of the conduction edge, three of 13 from there to 0.7, and seven of nine at +1 within 0.6, but none of 13 deeper forms. With electrons kept at the defect, 39 levels moved by 0.05 eV (root mean square; 4% of that gap), and 81 formation energies by 0.06, but 20 others, in which more than five atoms move over 0.5 Å, by 0.18 (15%). At the same structures, 16 r²SCAN levels differed in VASP by 0.04 eV, and 40 formation energies by 0.07 (root mean squares; 3 and 5% of the gap). From each method's conduction edge, 29 levels lay on average 0.57 eV higher in r²SCAN than in the RPA with G₀W₀'s edge, and 0.40 higher in HSE06 (19 and 14% of G₀W₀'s gap). DD-PBE0's and HISS's differed from the RPA's by 2 and 5% of it (root mean squares), though their gaps are 17% wider.", "lab_check": "We found no measured energy of H₂ in such a film, so that is unchecked. In crystalline ZnO, r²SCAN's harmonic H–H stretch was 1.4% under the one that measured lines imply.", "cell": {"atoms": "Ga60 Zn12 O102", "side_Å": 12.78, "film's_density_g/cm³": 5.2}, "site": "cell 6, site 99, an O that was chosen beside its cell's widest void", "cell's_gap_eV": {"r²SCAN": 2.15, "HSE06": 3.37, "DD-PBE0": 4.68, "HISS": 4.33, "HSE06, relaxed": 3.42}, "charges": [{"charge": "0", "starting_structures": "33, of which 4 went to another place or bonding", "hydrogen_is": "H₂", "hydrogen": [{"nearest_O_Å": 2.253, "other_H_Å": 0.741, "Bader_charge_e": -0.09}, {"nearest_O_Å": 1.952, "other_H_Å": 0.741, "Bader_charge_e": 0.08}], "from_the_chosen_site_Å": 2.18, "film's_change": {"furthest_move": "O by 0.20 Å"}, "atoms_within_3.5_Å_xyz": "H -0.01 -0.15 -0.34; H 0.01 0.15 0.34; O 0.14 1.36 1.86; O -1.03 -1.95 1.12; O 1.58 -0.82 -1.79; Zn -1.48 1.08 -1.85; O 0.30 1.82 -1.99; Zn -0.39 2.73 0.44; O -2.09 1.92 -0.21; O -1.45 -0.92 -2.28; O 1.78 -2.30 0.89; Ga 0.16 -1.78 -2.48; Ga 1.82 0.97 -2.34; Ga 0.22 -3.16 0.42; Ga 2.87 -1.45 -0.53; Ga -0.53 -1.70 2.92", "H's_wavenumbers_cm⁻¹": [4368, 652, 549, 478, 299, 256], "formation_energy_eV": {"r²SCAN": 0.46, "HSE06": 0.55, "DD-PBE0": 0.51, "HISS": 0.43, "HSE06, relaxed": 0.55}, "to_add_for_a_free_energy_eV": {"for its H, against 0.05 bar of H₂": {"100 °C": 0.61, "250 °C": 0.82, "400 °C": 1.02}}}], "note_on_the_runs": "A run of rough relaxations has up to four, with the time of all and the steps of the longest.", "run_times": ["rough r²SCAN relaxations of a search, in our DFT code, 11 runs (174 to 176 atoms): 82 to 2,818 s each on 4 vCPUs (AMD EPYC, Intel Xeon).", "relaxations with a learned potential, and not DFT (176 atoms): 5 s on one shared H100.", "r²SCAN relaxation and single point, in our DFT code (176 atoms): 13 s on one H100.", "single points in HSE06, DD-PBE0, HISS, with the search for lower states, in our DFT code, 2 runs (174 to 176 atoms): 38 to 50 s each on one H100.", "HSE06 relaxation and single point, in our DFT code, 2 runs (174 to 176 atoms): 21 to 28 s each on one H100.", "r²SCAN force constants by finite differences, in our DFT code (176 atoms): 518 s on 8 vCPUs (AMD EPYC 9755).", "the molecule H₂ in each method, in our DFT code (2 atoms): 41 s on one H200.", "r²SCAN relaxation and single point, in our DFT code (174 atoms): 545 s on 8 vCPUs (Intel Xeon).", "single points in r²SCAN, HSE06, DD-PBE0, HISS, with the search for lower states, in our DFT code (174 atoms): 133 s on one H100.", "single points in HSE06, with the search for lower states, in our DFT code (174 atoms): 40 s on one H100."]}